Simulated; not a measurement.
{"formula": "Na2PuBr2Cl4", "space_group": "C2/m", "property": "magnetic ground state among collinear orders", "method": {"name": "r²SCAN+U (U = 1 eV on Pu)", "program": "dft", "known_error": "Our tests don't give its error for the magnetic order of a compound of Np or Pu, and it can choose the wrong order, or give one to a crystal that really has none."}, "notes": ["The moments are spins alone, and a site's is that within a sphere whose radius is about 0.4 of its atom's shortest bond.", "The values with spin–orbit coupling rest on a further run, with no atom moved and the spins started along c. All the others leave it out. A small change in an actinide's spin doesn't show that the coupling matters little.", "The moments on plutonium are the spins alone, without the orbital moment, which opposes the spin and is usually as large or larger. The real moments on plutonium, and their order, may be quite different, or they may vanish."], "caution": "Some of these results are doubtful; see the notes after them.", "values": {"magnetic_order": "ferromagnetic", "kind_of_order_is_decided_in_this_method": false, "net_moment_μB_per_formula_unit": 4.0, "magnetisation_T": 0.17, "site_moments_μB": {"Pu": 3.9, "Br": -0.04}, "with_spin_orbit": {"sizes_of_spin_moments_μB": {"Pu": 3.71}, "net_spin_moment_μB_per_formula_unit": 3.86}, "without_it_on_the_same_k_points": {"sizes_of_spin_moments_μB": {"Pu": 3.9}, "net_spin_moment_μB_per_formula_unit": 4.0}, "list_of_orders": [{"order": "spins opposed in all of the Pu–Pu pairs at 6.78 Å and half at 7.21 Å", "energy_meV_per_magnetic_atom": -0.6}, {"order": "spins opposed in none of the Pu–Pu pairs at 6.78 Å and half at 7.21 Å", "energy_meV_per_magnetic_atom": -0.5}, {"order": "spins opposed in all of the Pu–Pu pairs at 6.78 Å and all at 7.21 Å", "energy_meV_per_magnetic_atom": -0.5}, {"order": "spins opposed in all of the Pu–Pu pairs at 6.78 Å and none at 7.21 Å", "energy_meV_per_magnetic_atom": -0.3}, {"order": "parallel spins", "energy_meV_per_magnetic_atom": 0}]}, "structure": {"cell": {"a": 12.325, "b": 7.49, "c": 6.783, "beta": 119.12}, "sites": [["Na", "4i", 0.252, 0, 0.6502], ["Pu", "2a", 0, 0, 0], ["Br", "4i", 0.2396, 0, 0.0698], ["Cl", "8j", 0.0779, 0.2384, 0.3228]], "relaxed_in": "r²SCAN+U (U = 1 eV on Pu)", "starting_structure": "a calculated one, made by putting other elements into a structure from the Materials Project or the Crystallography Open Database and relaxing it with the learned potential PET-OMat"}, "ground_state": {"method": "r²SCAN+U", "program": "dft", "energy_above_hull_meV_per_atom": 36}, "notes_on_the_results": {"notes": ["By their coarse meshes of k-points, the list's energies can be several meV off.", "The lowest orders that were compared lie within 1 meV per magnetic atom of each other, so in this method the crystal would order only below about 10 K, if at all, unless other pairs of spins couple more strongly.", "The magnetic order is undecided, since the lowest states are too close to rank with confidence. One of them has opposed spins and no net moment, and the values are for another.", "This is the lowest state found from six collinear starts. The list's distances and energies, per Pu, are from rougher runs with fewer k-points, on the structure relaxed from parallel spins. With the full k-points, and relaxed only where that promised a gain, the best other state lies 0.1 meV per Pu higher. The gap depends on the order: in r²SCAN+U and on the same k-points, another state, with opposed spins and no net moment, has a gap that is 0.10 eV wider. The list leaves out further states, from −0.2 up.", "The electrons with a U may settle in several states, and this is the lowest that a search found in this cell."]}}